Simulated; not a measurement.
{"formula": "LuBiO4", "space_group": "C2/c", "property": "vacancy", "of": {"defect": "Bi vacancy", "charge": 0}, "method": {"name": "r²SCAN supercell, relaxed in a fixed cell", "program": "dft", "known_error": "In 25 pure metals the vacancy's energy was 0.3 eV from the measured one on average and up to 1.1 eV off, and five vacancies other than O's in compounds with a gap were 0.2 to 1.1 eV too low; no alloy or metallic compound was checked, and of magnetic compounds only two oxides, whose O vacancies were 0.3 and 0.9 eV too high."}, "notes": ["It is in a supercell of 72 atoms that repeats every 10.2 Å.", "In the compound the chemical potential of Bi is at most its element's, and wherever it is lower, the vacancy costs less by as much.", "Only the neutral defect was calculated, though in a crystal with a gap a charged one may cost less.", "The values leave out spin–orbit coupling."], "caution": "Some of these results are doubtful; see the notes after them.", "values": {"formation_energy_with_its_atom_put_in_its_element_eV": 6.45, "the_same_with_no_atom_moved_eV": 10.86, "element_as": "rhombohedral Bi (space group R-3m)", "change_of_net_moment_muB": 1.0}, "structure": {"cell": {"a": 7.169, "b": 10.979, "c": 5.201, "beta": 131.8}, "sites": [["Lu", "4e", 0, 0.134, 0.25], ["Bi", "4e", 0, 0.6065, 0.25], ["O", "8f", 0.1824, 0.2807, 0.672], ["O", "8f", 0.248, 0.0279, 0.761]], "relaxed_in": "r²SCAN", "starting_structure": "a calculated one from the Open Quantum Materials Database"}, "ground_state": {"method": "r²SCAN", "program": "dft", "energy_above_hull_meV_per_atom": 0, "magnetic_order": "none"}, "notes_on_the_results": {"notes": ["Those differ slightly, which adds to the error of any difference between the runs, and can by itself fail a check.", "Relaxing moves the nearest atoms: 6 O by between 1.40 Å inwards and 0.37 Å outwards. That counts only the distance from the site, and the whole move is up to 2.19 Å. The distances that shorten by 0.4 Å or more, to under 3.6 Å, are 1 O–O from 3.21 to 1.34 Å, 1 O–O from 3.38 to 1.35 Å, 1 Lu–O from 5.26 to 3.37 Å, 1 Lu–O from 4.53 to 3.41 Å, 1 Lu–O from 4.31 to 3.42 Å, 1 Bi–O from 5.36 to 3.37 Å and 2 more, which may include new bonds.", "The crystal's gap in r²SCAN is 0.99 eV, and the vacancy leaves no level deep in it, and no free electrons or holes. Its filled levels lie up to about 0.2 eV above the valence band.", "A learned potential (PET-OMat) gave DFT its first guess. It also pushed the atoms around this vacancy to look for other minima, and the lowest that it reached in that way led DFT to a higher form. Seven further starting structures for DFT had a new bond between two of the vacancy's anions, or one anion moved into the empty site. One of the second kind gave the lowest form. Also relaxed: the same site from a pushed guess, 0.14 eV higher (its largest move is O's 2.30 Å, its shortest new contact is O–O at 1.33 Å and its highest filled level lies about 0.4 eV above the valence band); the same site from a starting structure with bonded anions, 0.82 eV higher (its largest move is O's 1.91 Å and its shortest new contact is O–O at 1.22 Å); the same site from a starting structure with bonded anions, 1.51 eV higher (its largest move is O's 2.62 Å, its shortest new contact is O–O at 1.31 Å and its highest filled level lies about 0.3 eV above the valence band); the same site from a starting structure with bonded anions, 1.68 eV higher; the same site from the undistorted crystal, 3.57 eV higher.", "The remaining notes are on the crystal's structure and ground state.", "At its size, the gap in r²SCAN is typically 20 to 40% too narrow, by our tests, and can be under half the real one."]}, "run_times": {"this_property": ["The learned potential PET-OMat, relaxations of a supercell with a vacancy (71 atoms, 1 defect position): 79 s on 16 vCPUs (Intel Xeon).", "r²SCAN relaxation in a fixed cell, 18 runs (16 k-points): from 47 s (71 atoms, 7 steps) to 8.5 min (71 atoms, spin-polarised, 12 steps) on 16 vCPUs, summing to 57 min.", "r²SCAN single point, 23 runs: from 14 s (12 atoms, 288 k-points) to 5.3 min (71 atoms, 48 k-points, spin-polarised) on 16 vCPUs, summing to 45 min.", "r²SCAN single point (12 atoms, 96 k-points): 5 s on 4 vCPUs (AMD EPYC).", "r²SCAN relaxation in a fixed cell (71 atoms, 16 k-points, spin-polarised, 26 steps): 62 min on 16 vCPUs (AMD EPYC).", "Together these used 44 vCPU-hours.", "Its runs, timed or not, include those on the perfect crystal, but not any shared ones behind its element's energy."]}}